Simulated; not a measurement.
{"formula": "Ac2OS2", "space_group": "P2_1/c", "property": "relaxed structure and formation energy", "method": {"name": "r²SCAN", "program": "dft", "known_error": "On compounds other than oxides and halides in our tests, it missed measured formation enthalpies by 0.06 eV per atom and volumes by 1.6% on average."}, "notes": ["A learned potential took the relaxation's first steps, and DFT finished it. No distortion of lower symmetry was looked for, except any that an order of spins or orbitals brings, so the crystal may be unstable against one.", "The values with spin–orbit coupling rest on a further run, with no atom moved. All the others leave it out.", "The hull is built from a list of measured and predicted phases of these elements, in the same method. Most of those were relaxed by a learned potential and then loosely by DFT, which in a few left the potential's cell as it was.", "A label such as Ac1 counts that element's sites, in the structure's order.", "The formation energy is relative to fcc Ac, O₂ molecules and orthorhombic S₈.", "Actinium has no stable isotope, so this crystal is radioactive.", "The gap in r²SCAN is typically 20 to 30% too narrow, by our tests."], "caution": "Some of these results are doubtful; see the notes after them.", "values": {"formation_energy_eV_per_atom": -2.991, "energy_above_hull_meV_per_atom": 0, "cohesive_energy_eV_per_atom": 6.15, "band_gap_eV": 3.07, "gap_is_direct": false, "least_direct_gap_eV": 3.13, "density_g_per_cm3": 7.04, "volume_Å3_per_atom": 25.21, "magnetic_order": "none", "formation_energy_with_spin_orbit_eV_per_atom": -2.986, "band_gap_with_spin_orbit_eV": 3.05, "least_direct_gap_with_spin_orbit_eV": 3.12, "dimensions_of_bonding": 3, "is_polar": false, "nearest_neighbours_Å": {"Ac–O": 2.46, "Ac–S": 3.02}, "neighbours": {"Ac1": "3 O (2 at 2.50 and 1 at 2.55 Å) and 4 S at 3.05 to 3.27 Å [1 more S at 3.99 Å]", "Ac2": "1 O at 2.46 Å and 6 S at 3.02 to 3.13 Å", "O": "4 Ac (1 at 2.46, 2 at 2.50 and 1 at 2.55 Å)", "S1": "5 Ac at 3.03 to 3.27 Å", "S2": "5 Ac at 3.02 to 3.20 Å"}, "shortest_distances_of_other_pairs_Å": {"Ac–Ac": 3.93}, "lowest_mixture_of_other_formulas": [{"formula": "Ac2S3", "space_group": "Pnma", "share_of_atoms": 0.5, "formation_energy_eV_per_atom": -2.536, "structure_is_by_analogy": true}, {"formula": "Ac2O2S", "space_group": "P-3m1", "share_of_atoms": 0.5, "formation_energy_eV_per_atom": -3.413, "structure_is_by_analogy": true}], "energy_above_that_mixture_meV_per_atom": -17}, "structure": {"cell": {"a": 9.008, "b": 7.596, "c": 7.429, "beta": 97.35}, "sites": [["Ac", "4e", 0.0864, 0.1254, 0.3069], ["Ac", "4e", 0.3592, 0.5561, 0.248], ["O", "4e", 0.1172, 0.0874, 0.6503], ["S", "4e", 0.1678, 0.6598, 0.5466], ["S", "4e", 0.4202, 0.2285, 0.4756]], "relaxed_in": "r²SCAN", "before_relaxation": {"source": "a guess, made by putting other elements into another crystal's structure, and relaxing or resizing it with learned potentials", "space_group": "P2_1/c", "cell": {"a": 8.952, "b": 7.558, "c": 7.394, "beta": 97.18}, "sites": [["Ac", "4e", 0.0891, 0.1227, 0.3059], ["Ac", "4e", 0.3607, 0.5582, 0.2478], ["O", "4e", 0.1175, 0.0875, 0.6506], ["S", "4e", 0.1634, 0.6656, 0.5394], ["S", "4e", 0.4168, 0.2311, 0.4779]]}}, "notes_on_the_results": {"notes": ["Through its 3 O and 4 S, Ac1 shares a face with 1 Ac, edges with 8 Ac, and corners with 6 Ac. Through its 1 O and 6 S, Ac2 shares a face with 1 Ac, edges with 8 Ac, and corners with 8 Ac.", "Learned potentials relaxed some other structures of this formula and put them higher, and DFT didn't calculate them, so one may still be lower. The nearest is in space group Pnma, and is estimated to lie about 15 meV per atom higher.", "The relaxed crystal is itself among the listed phases, one built by analogy with a form of La₂OS₂.", "No moments survive from a start with parallel spins.", "The band gap is indirect, from Γ to a point near k = (0.49, 0.4, 0). The least direct gap lies at a point near k = (0.5, 0.34, 0). Here k is in the reciprocal axes of the conventional cell."]}, "run_times": {"relaxation_and_ground_state": ["The learned potential PET-MAD, first guess at the structure, which DFT may not use (20 atoms): 11 s on 4 vCPUs (Intel Xeon).", "r²SCAN single point, 2 runs (20 atoms): 13 s (3×3×3 k-mesh, spin-polarised) and 15 s (80 k-points) on 16 vCPUs.", "r²SCAN single point (20 atoms, 18 k-points): 29 s on 4 vCPUs (Intel Xeon).", "r²SCAN relaxation (20 atoms, 3×3×3 k-mesh, 6 steps): 26 s on 16 vCPUs (AMD EPYC).", "r²SCAN single point with band energies, 3 runs (20 atoms, 3×3×3 k-mesh): from 31 s (bands at 39 k-points) to 38 s (bands at 73 k-points) on 16 vCPUs (Intel Xeon), summing to 1.7 min.", "r²SCAN+SOC single point with band energies (20 atoms, 18 k-points, bands at 14 k-points): 6.6 min on 16 vCPUs (Intel Xeon).", "Together these used 2.5 vCPU-hours."]}}